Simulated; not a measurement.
{"formula": "Rb3CrCl7", "space_group": "P4/mbm", "property": "orbital make-up of the electronic states", "method": {"name": "r²SCAN+U+rVV10 (U = 1 eV on Cr), with Löwdin's projections of the states", "program": "our DFT code", "known_error": "In our tests on eleven compounds of Cr to Ni, VASP's U, which acts on other orbitals than our DFT code's, gave the d states 1 to 9 points more of the valence edge, in one made the lowest empty state another band's, and moved the d states' centre up by up to 0.4 eV and the anion's p down by up to 0.6 in the five where those were compared, while another choice of orbitals often changes a share by 10 to 60% of itself."}, "notes": ["Our DFT code projects the states on free atoms' orbitals, made orthogonal by Löwdin's method, and our own script averages over energy, so counts and shares are approximate.", "A shell's centre is the mean energy of the middle 80% of its filled states, over all its element's atoms, and its marks are the means around their 10% and 90% points. Its count includes its share of the bonds, so a formally empty shell has one too.", "Energies are from the Fermi level, and states are counted down to −17 eV. A shell may have gaps between its marks, so its centre is a mean and needn't be a level. Weight in a distant band can pull a mark far out, and the centre too.", "The U lowers the filled states of the shell that it acts on and raises the empty ones, so these figures depend on its size.", "Densities of states are of both spins, and are converged to about 5%, except beside narrow peaks and in dips. Those at the Fermi level are averaged over about 0.1 eV, so beside a steep edge they take in its tail.", "The empty d shell of Rb isn't projected on, though those of Ca, Sr and Ba are. So the other atoms' figures take in part of that weight, and can read up to about a fifth higher than they would beside one of those three.", "The rest of the states lies in shells that aren't named, such as most elements' outer s, or in no orbital, as between the atoms. Most metals' empty p shells aren't projected on, so their neighbours' counts and shares take in part of that weight.", "These states are calculated without spin–orbit coupling, which would split Rb 4p.", "The remaining notes are on the crystal's structure and ground state.", "r²SCAN+U+rVV10 can choose the wrong magnetic order, or give one to a crystal that really has none."], "caution": "The crystal's structure or ground state is in some doubt; see the notes after the results.", "structure": {"cell": {"a": 9.571, "c": 6.75}, "sites": [["Rb", "2a", 0, 0, 0], ["Rb", "4h", 0.1771, 0.6771, 0.5], ["Cr", "2d", 0, 0.5, 0], ["Cl", "2b", 0, 0, 0.5], ["Cl", "4g", 0.1718, 0.6718, 0], ["Cl", "8k", 0.3804, 0.8804, 0.2431]], "relaxed_in": "r²SCAN+U+rVV10 (U = 1 eV on Cr)", "starting_structure": "a calculated one from the Alexandria database"}, "values": {"filled_shells": {"Rb 4p": {"electrons_per_atom": 6.0, "centre_eV": -8.59, "lower_mark_eV": -8.8, "upper_mark_eV": -8.5}, "Cr 3d": {"electrons_per_atom": 4.5, "centre_eV": -2.37, "lower_mark_eV": null, "upper_mark_eV": -0.4}, "Cl 3p": {"electrons_per_atom": 5.5, "centre_eV": -1.43, "lower_mark_eV": -3.2, "upper_mark_eV": -0.2}}, "states_at_the_fermi_level_per_eV_per_atom": 0.82, "mean_states_per_eV_per_atom_in_ranges_from_the_fermi_level": {"−1.5 to 0 eV": 1.53, "−0.3 to 0 eV": 2.11, "0 to 0.3 eV": 0.32, "0 to 1.5 eV": 0.064}, "shares_at_the_fermi_level_percent": {"Cl 3p": 88, "Cr 3d": 11, "the rest": 2}, "states_at_the_fermi_level_per_eV_per_atom_of_its_element": {"Cr 3d": 0.98, "Cl 3p": 1.13}}, "ground_state": {"method": "r²SCAN+U+rVV10", "program": "our DFT code", "energy_above_hull_meV_per_atom": 80, "magnetic_order": "ferromagnetic"}, "notes_on_the_results": {"notes": ["Part of Cr 3d lies far down, among the s bands, which pull its lower mark down to −5.0 eV, so that isn't given as a value.", "Within 1.5 eV of the Fermi level the density of states, per eV and atom and averaged over about 0.1 eV, is highest (2.40) at −0.20 eV. It stays above half of that from −0.72 to −0.03 eV. Within 1.5 eV of the Fermi level it is lowest (0.000) at +1.35 eV.", "The remaining notes are on the crystal's structure and ground state.", "The electrons with a U may settle in several states, and this is the lowest that a search found in this cell.", "The ground state's Fermi level lies about 0.2 eV below a gap of about 2.3 eV, with 2 holes between them for every 22 atoms.", "The crystal comes out as a metal with its U, which suits insulators: a U favours moments, and an order of charges or orbitals that would open a gap can be missed."]}, "run_times": {"this_property": ["Our DFT code, r²SCAN+U+rVV10 single point with density of states (22 atoms, 96 k-points, 490-point k-mesh for the density of states, spin-polarised): 2.5 min on 16 vCPUs (Intel Xeon)."]}}